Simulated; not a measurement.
{"formula": "SrDyAgSe3", "space_group": "P2_1/m", "property": "refractive index and optical absorption", "method": {"name": "r²SCAN+rVV10 by independent particles, moved to HSE06's gap, without excitons, local fields, phonons or spin–orbit coupling", "program": "our DFT code", "known_error": "We have no test with 4f electrons held in the core, and in our tests on 54 other crystals with direct gaps over 1.2 eV, it missed the refractive index measured below the gap by 3% on average."}, "notes": ["The 4f electrons of Dy are held in the core, so every transition from or to them is missing, and the real crystal can absorb light below these onsets.", "The onsets share the error of HSE06's gap. In our tests on 80 compounds of Cu or Ag, HSE06 missed the measured gap by 0.35 eV on average, and was usually too narrow.", "Coordinates of k are in the reciprocal axes of the conventional cell.", "The remaining notes are on the crystal's structure and ground state.", "Dy is calculated as trivalent, with its 4f electrons held in the core, so their moment and levels are left out. Its PAW file is pslibrary's, regenerated with an added f projector that was set by agreement with VASP.", "r²SCAN+rVV10 puts Cu's and Ag's filled d levels too high, so such a compound's gap is typically 0.6 to 1.1 eV too narrow, and can close."], "caution": "Some of these results are doubtful; see the notes after them.", "values": {"refractive_index_at_long_wavelengths": 2.55, "electronic_permittivity": 6.49, "refractive_index_at_589_nm": 2.79, "refractive_index_at_589_nm_by_polarisation": {"at 16° from c": 2.74, "at 31° from a": 2.78, "along b": 2.86}, "birefringence_at_long_wavelengths": 0.027, "birefringence_at_589_nm": 0.118, "abbe_number": null, "onset_of_direct_absorption_at_1_per_μm_eV": 2.29, "onset_above_band_gap_eV": 0.62, "onset_of_direct_absorption_at_10_per_μm_eV": 3.31, "direct_absorption_at_589_nm_per_μm": 0.4, "efficiency_of_an_ideal_solar_cell_0.5_μm_thick_by_direct_absorption_percent": 13.0}, "structure": {"cell": {"a": 8.355, "b": 4.141, "c": 9.246, "beta": 104.59}, "sites": [["Ag", "2e", 0.0899, 0.25, 0.0851], ["Sr", "2e", 0.2014, 0.25, 0.7445], ["Dy", "2e", 0.6777, 0.25, 0.6651], ["Se", "2e", 0.0961, 0.25, 0.3711], ["Se", "2e", 0.5611, 0.25, 0.3447], ["Se", "2e", 0.7375, 0.25, 0.9829]], "relaxed_in": "r²SCAN+rVV10", "starting_structure": "a calculated one from the Alexandria database"}, "ground_state": {"method": "r²SCAN+rVV10", "program": "our DFT code", "energy_above_hull_meV_per_atom": 0, "magnetic_order_without_4f_moments": "none"}, "notes_on_the_results": {"notes": ["Every transition is moved up by 0.48 eV, which makes the least direct gap 1.74 eV, as in HSE06. The band gap in HSE06 is 1.67 eV, and without phonons nothing is absorbed between the two.", "The transition across r²SCAN+rVV10's least direct gap, at the zone-boundary point k = (0, 0, 0.5), is weak: its Kane energy 2|p|²/m is 0.02 eV, as a mean over polarisations. The first transition at that point whose mean Kane energy is 1 eV or more lies 1.26 eV higher.", "Direct absorption that is under 1 per μm, but can still matter in a thick piece, begins at the least direct gap of 1.74 eV.", "Some polarisation reaches 1 per μm at 2.10 eV, and at 2.70 eV all of them do, a spread of 0.60 eV. The first polarisation lies along b and the last at 15° from c, 90° apart.", "Up to 9 eV, the mean ε₂, smoothed by 0.1 eV, has peaks of 9.0 at 4.3 eV and 7.9 at 7.3 eV.", "Light of 589 nm lies above the direct gap, so the index there is the real part of a complex one, which we haven't tested and which can change fast with the wavelength. The mean index rises by 0.1778 from 656 to 486 nm, for an Abbe number of 10.1, which doesn't count, since the crystal absorbs at or near those wavelengths.", "Sunlight (AM1.5G) offers 23.5 mA/cm² above the band gap of 1.67 eV, of which a film 500 nm thick on a mirror, with no reflection at its front, absorbs 10.5 by direct transitions. With only the radiative loss of a perfect absorber with that gap, a film's efficiency would be 13.0%."]}, "run_times": {"this_property": ["Our DFT code, HSE06 single point with band energies (12 atoms, 48 k-points, bands at 3 k-points): 3.2 min on 16 vCPUs (Intel Xeon).", "Our DFT code, r²SCAN+rVV10 single point with independent-particle optics (12 atoms, 60 k-points, 30-point k-mesh for the optics, 165 bands, k·p interpolation between the k-points): 85 s on 4 vCPUs (Intel Xeon).", "Our DFT code, r²SCAN+rVV10 single point with independent-particle optics (12 atoms, 60 k-points, 1 k-point for the optics, 39 empty bands): 41 s on 4 vCPUs (Intel Xeon).", "Together these used 60 vCPU-minutes."]}}